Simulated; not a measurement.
{"series": "Exchange of hydroxide, oxide or water for H₄SiO₄, to give Hf(IV) with 1 × silicate, at a net charge of q", "what_changes": "the net charge q, by protons", "about": "These values are gathered from the members' own records, and the series may have further members that aren't given here. A pair of members is compared in the methods that have both. The methods disagree on it if two put it in opposite orders, each by more than any stated margin, and it's otherwise too close to tell if one is within that margin. Signs are counted likewise. A percentage is null where the mean size is within the margin. Agreement between methods doesn't show that they're right.", "quantities": [{"quantity": "log₁₀ K of exchange, with 12 outer waters", "methods_and_checks": ["Single points in def2-TZVPD and SMD water, with any CCSD(T) in a local approximation (DLPNO) and near its basis limit, on B3LYP-D4's structures and vibrations of the lowest forms that a learned potential proposed, at 25 °C. Any CCSD(T) has ωB97M-V's outer waters. All methods share their arrangements, which scatter by about 6 kJ/mol a solute, so small differences between members may be chance. We found too few measured constants of this sort to check it. As a rough guide, this is the check of our binding constants. Against 553 binding constants that were measured, or follow from measured constants, ωB97M-V's values with 12 outer waters were 2.5 powers of ten off on average (50% of their mean size), with a mean error of +1.8."], "members": [{"member": "q = +2", "note": "[Hf(OH)₂(H₂O)₆]²⁺ + H₄SiO₄ ⇌ [Hf(H₃SiO₄)(OH)(H₂O)₅]²⁺ + 2 H₂O.", "ωB97M-V": 2.2, "PBE0-D3(BJ)": 4.4, "r²SCAN-D4": 1.7, "CCSD(T)": 3.4}, {"member": "q = 0", "note": "[Hf(OH)₄(H₂O)₂] + H₄SiO₄ ⇌ [Hf(H₃SiO₄)(OH)₃(H₂O)₂] + H₂O.", "ωB97M-V": 4.1, "PBE0-D3(BJ)": 4.0, "r²SCAN-D4": 3.4, "CCSD(T)": 4.0}, {"member": "q = −2", "note": "[Hf(OH)₆]²⁻ + H₄SiO₄ ⇌ [Hf(H₃SiO₄)(OH)₅]²⁻ + H₂O. Its record lists a doubt.", "ωB97M-V": 5.2, "PBE0-D3(BJ)": 5.4, "r²SCAN-D4": 4.3, "CCSD(T)": 5.2}], "agreement": {"margin": 0.5, "all methods": {"on_each_member's_sign": {"agree": 3, "disagree": 0}, "on_each_pair's_order": {"agree": 2, "disagree": 0, "too_close_to_tell": 1}}, "PBE0-D3(BJ) against ωB97M-V": {"on_each_member's_sign": {"agree": 3, "disagree": 0}, "on_each_pair's_order": {"agree": 2, "disagree": 0, "too_close_to_tell": 1}, "mean_difference": 0.767, "mean_absolute_difference_as_percent_of_the_mean_size": 21.7, "mean_absolute_difference_in_changes_between_members_as_percent_of_their_mean_size": 76.7}, "r²SCAN-D4 against ωB97M-V": {"on_each_member's_sign": {"agree": 3, "disagree": 0}, "on_each_pair's_order": {"agree": 3, "disagree": 0}, "mean_difference": -0.7, "mean_absolute_difference_as_percent_of_the_mean_size": 18.3, "mean_absolute_difference_in_changes_between_members_as_percent_of_their_mean_size": 13.3}, "CCSD(T) against ωB97M-V": {"on_each_member's_sign": {"agree": 3, "disagree": 0}, "on_each_pair's_order": {"agree": 3, "disagree": 0}, "mean_difference": 0.367, "mean_absolute_difference_as_percent_of_the_mean_size": 11.3, "mean_absolute_difference_in_changes_between_members_as_percent_of_their_mean_size": 43.3}}}, {"quantity": "log₁₀ K of exchange, with no outer waters", "methods_and_checks": ["Single points in def2-TZVPD and SMD water, with any CCSD(T) in a local approximation (DLPNO) and near its basis limit, on B3LYP-D4's structures and vibrations of the lowest forms that a learned potential proposed, at 25 °C. Each species' form was chosen by ωB97M-V, allowing for outer waters, and so needn't be its lowest without them, or in another method. We found too few measured constants of this sort to check it. As a rough guide, this is the check of our binding constants. Against 553 binding constants that were measured, or follow from measured constants, ωB97M-V's values with no outer waters were 9.3 powers of ten off on average (185% of their mean size), with a mean error of +9.3."], "members": [{"member": "q = +2", "note": "[Hf(OH)₂(H₂O)₆]²⁺ + H₄SiO₄ ⇌ [Hf(H₃SiO₄)(OH)(H₂O)₅]²⁺ + 2 H₂O.", "ωB97M-V": 4.4, "PBE0-D3(BJ)": 6.1, "r²SCAN-D4": 4.3, "LC-ωPBE-D3(BJ)": 6.1, "CCSD(T)": 5.6}, {"member": "q = 0", "note": "[Hf(OH)₄(H₂O)₂] + H₄SiO₄ ⇌ [Hf(H₃SiO₄)(OH)₃(H₂O)₂] + H₂O.", "ωB97M-V": 4.2, "PBE0-D3(BJ)": 4.4, "r²SCAN-D4": 4.1, "LC-ωPBE-D3(BJ)": 4.4, "CCSD(T)": 4.1}, {"member": "q = −2", "note": "[Hf(OH)₆]²⁻ + H₄SiO₄ ⇌ [Hf(H₃SiO₄)(OH)₅]²⁻ + H₂O. Its record lists a doubt.", "ωB97M-V": 8.5, "PBE0-D3(BJ)": 9.1, "r²SCAN-D4": 9.2, "LC-ωPBE-D3(BJ)": 8.7, "CCSD(T)": 8.6}], "agreement": {"margin": 0.5, "all methods": {"on_each_member's_sign": {"agree": 3, "disagree": 0}, "on_each_pair's_order": {"agree": 2, "disagree": 0, "too_close_to_tell": 1}}, "PBE0-D3(BJ) against ωB97M-V": {"on_each_member's_sign": {"agree": 3, "disagree": 0}, "on_each_pair's_order": {"agree": 2, "disagree": 0, "too_close_to_tell": 1}, "mean_difference": 0.833, "mean_absolute_difference_as_percent_of_the_mean_size": 14.6, "mean_absolute_difference_in_changes_between_members_as_percent_of_their_mean_size": 34.9}, "r²SCAN-D4 against ωB97M-V": {"on_each_member's_sign": {"agree": 3, "disagree": 0}, "on_each_pair's_order": {"agree": 2, "disagree": 0, "too_close_to_tell": 1}, "mean_difference": 0.167, "mean_absolute_difference_as_percent_of_the_mean_size": 5.3, "mean_absolute_difference_in_changes_between_members_as_percent_of_their_mean_size": 18.6}, "LC-ωPBE-D3(BJ) against ωB97M-V": {"on_each_member's_sign": {"agree": 3, "disagree": 0}, "on_each_pair's_order": {"agree": 2, "disagree": 0, "too_close_to_tell": 1}, "mean_difference": 0.7, "mean_absolute_difference_as_percent_of_the_mean_size": 12.3, "mean_absolute_difference_in_changes_between_members_as_percent_of_their_mean_size": 34.9}, "CCSD(T) against ωB97M-V": {"on_each_member's_sign": {"agree": 3, "disagree": 0}, "on_each_pair's_order": {"agree": 2, "disagree": 0, "too_close_to_tell": 1}, "mean_difference": 0.4, "mean_absolute_difference_as_percent_of_the_mean_size": 8.2, "mean_absolute_difference_in_changes_between_members_as_percent_of_their_mean_size": 30.2}}}, {"quantity": "the product's shortest bond from the centre to that ligand, in Å", "methods_and_checks": ["B3LYP-D4 in C-PCM water, with no outer waters. Each species' form was chosen by ωB97M-V, allowing for outer waters, and so needn't be its lowest without them, or in another method."], "members": [{"member": "q = +2", "note": "In [Hf(H₃SiO₄)(OH)(H₂O)₅]²⁺.", "B3LYP-D4": 2.015}, {"member": "q = 0", "note": "In [Hf(H₃SiO₄)(OH)₃(H₂O)₂].", "B3LYP-D4": 2.08}, {"member": "q = −2", "note": "In [Hf(H₃SiO₄)(OH)₅]²⁻.", "B3LYP-D4": 2.126}]}]}